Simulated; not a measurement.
{"formula": "Y2Ru2In", "space_group": "Immm", "property": "relaxed structure and formation energy", "method": {"name": "r²SCAN", "program": "dft", "known_error": "On alloys and other crystals with few anions or none in our tests, it missed measured formation enthalpies by 0.05 eV per atom and volumes by 1.5% on average. Its competing phases and elements may have used any of our builds. Put on one zero, their energies agreed within 0.13 meV per atom in nine of ten, but about one magnetic run in fifty ended in another state."}, "notes": ["A learned potential took the relaxation's first steps, and DFT finished it. No distortion of lower symmetry was looked for, except any that an order of spins or orbitals brings, so the crystal may be unstable against one.", "The hull is built from a list of measured and predicted phases of these elements, in the same method. Most of those were relaxed by a learned potential and then loosely by DFT, which in a few left the potential's cell as it was.", "In our tests the cohesive energies of 22 transition metals missed by 0.4 eV per atom on average, and a compound carries its elements' errors in proportion.", "The states at the Fermi level are averaged over about 0.1 eV.", "The formation energy is relative to hcp Y (ferromagnetic in r²SCAN, unlike the real metal; the moments lower that metal by about 40 meV per Y atom), hcp Ru and tetragonal In.", "Our list of phases has no other structure of this formula, so none was compared."], "structure": {"cell": {"a": 4.43, "b": 5.788, "c": 8.357}, "sites": [["Y", "4i", 0, 0, 0.2919], ["Ru", "4g", 0, 0.2909, 0], ["In", "2b", 0, 0.5, 0.5]], "relaxed_in": "r²SCAN", "before_relaxation": {"source": "a calculated one from the Open Quantum Materials Database", "space_group": "Immm", "cell": {"a": 4.427, "b": 5.84, "c": 8.376}, "sites": [["Y", "4i", 0, 0, 0.2926], ["Ru", "4g", 0, 0.2903, 0], ["In", "2b", 0, 0.5, 0.5]]}}, "values": {"formation_energy_eV_per_atom": -0.433, "energy_above_hull_meV_per_atom": 25, "cohesive_energy_eV_per_atom": 5.08, "band_gap_eV": 0.0, "states_at_fermi_level_per_eV_per_atom": 0.68, "unenhanced_sommerfeld_coefficient_mJ_per_K2_per_mol_of_atoms": 1.59, "density_g_per_cm3": 7.67, "volume_Å3_per_atom": 21.43, "magnetic_order": "none", "dimensions_of_bonding": 3, "is_polar": false, "nearest_neighbours_Å": {"Ru–Ru": 2.42, "Ru–In": 2.78, "Y–Ru": 2.96}, "neighbours": {"Y": "6 Ru (2 at 2.96 and 4 at 3.07 Å), 4 In (2 at 3.29 and 2 at 3.38 Å) and 5 Y (1 at 3.48 and 4 at 3.71 Å)", "Ru": "1 Ru at 2.42 Å, 2 In at 2.78 Å and 6 Y (2 at 2.96 and 4 at 3.07 Å)", "In": "4 Ru at 2.78 Å and 8 Y (4 at 3.29 and 4 at 3.38 Å)"}, "lowest_mixture_of_other_formulas": [{"formula": "YRu2", "space_group": "P6_3/mmc", "share_of_atoms": 0.48, "formation_energy_eV_per_atom": -0.314, "structure_is_from": "the Materials Project"}, {"formula": "Y16Ru5In14", "space_group": "P2/m", "share_of_atoms": 0.467, "formation_energy_eV_per_atom": -0.598, "structure_is_by_analogy": true}, {"formula": "Y2RuIn", "space_group": "P4/mmm", "share_of_atoms": 0.053, "formation_energy_eV_per_atom": -0.523, "structure_is_by_analogy": true}], "energy_above_that_mixture_meV_per_atom": 25}, "notes_on_the_results": {"notes": ["No lower state came from starting with parallel or opposed spins. The first, coarse run had moments, which died in the relaxation."]}, "run_times": {"relaxation_and_ground_state": ["The learned potential PET-MAD, first guess at the structure, which DFT may not use (5 atoms): 17 s on 4 vCPUs (AMD EPYC).", "r²SCAN single point, 9 runs: from 8 s (5 atoms, 288 k-points, light settings) to 25 s (10 atoms, 144 k-points, spin-polarised, light settings) on 4 vCPUs (AMD EPYC), summing to 2.2 min.", "r²SCAN single point, 2 runs (10 atoms, 144 k-points, spin-polarised, light settings): 7 to 8 s each on 16 vCPUs (AMD EPYC).", "r²SCAN relaxation, 3 runs (5 atoms): from 12 s to 15 s (both of those: 432 k-points, spin-polarised, 6 steps) on 16 vCPUs (AMD EPYC), summing to 39 s.", "r²SCAN single point with band energies (5 atoms, 576 k-points, bands at 322 k-points): 15 s on 4 vCPUs (AMD EPYC).", "Together these used 26 vCPU-minutes."]}}